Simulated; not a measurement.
{"series": "Interstitial B at the Lomer edge dislocation in diamond-cubic elements", "what_changes": "the host", "about": "These values are gathered from the members' own records, and the series may have further members that aren't given here. A pair of members is compared in the methods that have both. The methods disagree on it if two put it in opposite orders, each by more than any stated margin, and it's otherwise too close to tell if one is within that margin. Signs are counted likewise. A percentage is null where the mean size is within the margin. Agreement between methods doesn't show that they're right.", "quantities": [{"quantity": "the binding energy at the best place found, with the Fermi level at mid-gap unless a note says otherwise, in eV (positive for attraction)", "methods_and_checks": ["Plane-wave PAW DFT, on periodic arrays of dislocations 1 to 4 nm apart. r²SCAN relaxed the structures, and the other methods are single points. This kind of calculation missed its small check against measurements. In Si, r²SCAN binds neutral O 44% and neutral B 90% more strongly than measured, and neutral Au 53% more weakly, though measurements average over sites. A weaker check of sites, mostly against images of nitride alloys, passed with 9 of 10: in eight cases in GaN, AlN and diamond (four from one experiment) r²SCAN puts the solute on the observed side of the core, as its size alone would, and in GaN it picks the dislocation that gathers more Al, but not the one that gathers more Mg. Binding energies in other hosts, and the charge levels, are unchecked."], "members": [{"member": "diamond", "note": "Its charge is −1 at the core and −1 in the perfect crystal. Its record lists doubts.", "r²SCAN": 7.61, "HSE06": 7.73, "dielectric-dependent r²SCAN hybrid": 7.81}, {"member": "Ge", "note": "Its charge is −1 at the core and +1 in the perfect crystal. Its Fermi level is 12% of the way up the gap. In r²SCAN the clean cell would itself take up charge at that Fermi level, so the neutral line isn't the true reference there. Its record lists other doubts.", "r²SCAN": 2.09, "HSE06": 1.93, "dielectric-dependent r²SCAN hybrid": 1.92}], "agreement": {"margin": 0.03, "all methods": {"on_each_member's_sign": {"agree": 2, "disagree": 0}, "on_each_pair's_order": {"agree": 1, "disagree": 0}}, "HSE06 against r²SCAN": {"on_each_member's_sign": {"agree": 2, "disagree": 0}, "on_each_pair's_order": {"agree": 1, "disagree": 0}, "mean_difference": -0.02, "mean_absolute_difference_as_percent_of_the_mean_size": 2.9, "mean_absolute_difference_in_changes_between_members_as_percent_of_their_mean_size": 5.1}, "dielectric-dependent r²SCAN hybrid against r²SCAN": {"on_each_member's_sign": {"agree": 2, "disagree": 0}, "on_each_pair's_order": {"agree": 1, "disagree": 0}, "mean_difference": 0.015, "mean_absolute_difference_as_percent_of_the_mean_size": 3.8, "mean_absolute_difference_in_changes_between_members_as_percent_of_their_mean_size": 6.7}}}]}